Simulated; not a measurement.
{"formula": "BaCu2AlSe4", "space_group": "I222", "property": "electric field gradients and quadrupole couplings", "method": {"name": "r²SCAN+rVV10", "program": "dft", "known_error": "In our tests on 74 crystals, 83 quadrupole couplings of various elements lay typically 10% from the measured ones, and within 25% four times in five, though small ones can be far off."}, "notes": ["The gradients are for atoms at rest. Vzz is the tensor's principal value of largest size. A coupling is the size of eQVzz/h, for the isotope's tabulated quadrupole moment Q (Stone, IAEA, INDC(NDS)-0833, 2021)."], "caution": "Some of these results are doubtful; see the notes after them.", "values": {"sites": {"Ba": {"Vzz_1e21_V_per_m2": 2.84, "asymmetry": 0.08, "isotope": "137Ba", "quadrupole_coupling_size_MHz": 16.2, "highest_NQR_line_MHz": 8.11}, "Cu": {"Vzz_1e21_V_per_m2": -2.84, "asymmetry": 0.68, "Vzz_axis": "towards a neighbouring Se", "isotope": "63Cu", "quadrupole_coupling_size_MHz": 15.1, "highest_NQR_line_MHz": 8.12}, "Al": {"Vzz_1e21_V_per_m2": 0.14, "asymmetry": 0.52, "isotope": "27Al", "quadrupole_coupling_size_MHz": 0.493, "highest_NQR_line_MHz": 0.141}, "Se": {"Vzz_1e21_V_per_m2": -18.9, "asymmetry": 0.66}}}, "structure": {"cell": {"a": 6.582, "b": 7.252, "c": 8.135}, "sites": [["Ba", "2a", 0, 0, 0], ["Cu", "4j", 0, 0.5, 0.1617], ["Al", "2c", 0, 0, 0.5], ["Se", "8k", 0.2133, 0.1891, 0.3337]], "relaxed_in": "r²SCAN+rVV10", "starting_structure": "a calculated one from the Alexandria database"}, "ground_state": {"method": "r²SCAN+rVV10", "program": "dft", "energy_above_hull_meV_per_atom": 92, "magnetic_order": "none"}, "notes_on_the_results": {"notes": ["By Löwdin's projections, Cu's d orbitals hold 9.71 electrons, and dxy + dx²−y² − (dxz + dyz)/2 − dz² is +0.21, with z along the axis of Vzz. These counts move charge from anions to cations, so they compare only between sites with like neighbours, and to about 0.03 electron. A positive imbalance makes Vzz more positive, but uneven p orbitals, which aren't counted, often outweigh it.", "At Ba, Al and Se, a coarser mesh of k-points may change the gradient by up to a quarter, or by 0.04 × 10²¹ V/m² where it is small.", "The remaining notes are on the crystal's structure and ground state.", "Started from a learned potential's guess instead, DFT relaxes the crystal into another form, with space group I-42m and 23.64 Å³ per atom, which is 8 meV per atom lower, and which the energy above the hull doesn't count."]}, "run_times": {"this_property": ["r²SCAN+rVV10 single point with electric field gradients, 2 runs (8 atoms): 18 s (10×10×10 k-mesh) and 55 s (13×13×13 k-mesh) on 16 vCPUs.", "r²SCAN+rVV10 single point (8 atoms, 500 k-points): 18 s on 16 vCPUs (AMD EPYC).", "Together these used 24 vCPU-minutes."]}}